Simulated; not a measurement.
{"formula": "K2NaV5O14·5H2O", "space_group": "P-1", "property": "electric field gradients and quadrupole couplings", "method": {"name": "r²SCAN", "program": "dft", "known_error": "In our tests on 74 crystals, 83 quadrupole couplings of various elements lay typically 10% from the measured ones, and within 25% four times in five, though small ones can be far off."}, "notes": ["The gradients are for atoms at rest. Vzz is the tensor's principal value of largest size. A coupling is the size of eQVzz/h, for the isotope's tabulated quadrupole moment Q (Stone, IAEA, INDC(NDS)-0833, 2021). A site's number counts its element's sites in the structure's order.", "Our tests had no ²H. Where water or a CH₃, NH₃ or NH₄ group turns, a measured coupling is an average, and can be far smaller.", "The remaining notes are on the crystal's structure and ground state.", "In a chromate or an alkali metal's vanadate, the gap in r²SCAN can be too wide, as four were by 15 to 23% in our tests."], "caution": "Some of these results are doubtful; see the notes after them.", "structure": {"cell": {"a": 8.655, "b": 10.466, "c": 11.11, "alpha": 70.38, "beta": 87.69, "gamma": 63.53}, "sites": [["K", "2i", 0.1928, 0.2211, 0.4809], ["K", "2i", 0.2268, 0.7873, 0.938], ["Na", "2i", 0.0791, 0.3356, 0.1281], ["V", "2i", 0.1616, 0.7955, 0.272], ["V", "2i", 0.3084, 0.5118, 0.5144], ["V", "2i", 0.3725, 0.7925, 0.4939], ["V", "2i", 0.4697, 0.2252, 0.7631], ["V", "2i", 0.4689, 0.4945, 0.2601], ["O", "2i", 0.0307, 0.0931, 0.802], ["O", "2i", 0.0363, 0.8026, 0.7152], ["O", "2i", 0.031, 0.4891, 0.2493], ["O", "2i", 0.1067, 0.171, 0.0233], ["O", "2i", 0.1184, 0.6444, 0.4213], ["O", "2i", 0.1678, 0.8786, 0.3946], ["O", "2i", 0.2137, 0.4862, 0.9891], ["O", "2i", 0.2447, 0.6357, 0.2064], ["O", "2i", 0.2631, 0.3886, 0.6388], ["O", "2i", 0.2966, 0.872, 0.1763], ["O", "2i", 0.3166, 0.6325, 0.6114], ["O", "2i", 0.3459, 0.1749, 0.2632], ["O", "2i", 0.3382, 0.9, 0.5768], ["O", "2i", 0.3854, 0.1335, 0.8619], ["O", "2i", 0.3946, 0.3825, 0.4176], ["O", "2i", 0.431, 0.6196, 0.3957], ["O", "2i", 0.4422, 0.3806, 0.8248], ["O", "2i", 0.4827, 0.8607, 0.3643], ["O", "2i", 0.4987, 0.6137, 0.824], ["H", "2i", 0.0154, 0.0881, 0.3331], ["H", "2i", 0.1599, 0.1808, 0.9447], ["H", "2i", 0.0736, 0.4554, 0.7171], ["H", "2i", 0.0976, 0.5458, 0.2372], ["H", "2i", 0.1344, 0.7525, 0.673], ["H", "2i", 0.1828, 0.066, 0.0788], ["H", "2i", 0.2849, 0.4446, 0.9278], ["H", "2i", 0.3001, 0.456, 0.0599], ["H", "2i", 0.4045, 0.0635, 0.293], ["H", "2i", 0.4373, 0.2036, 0.2651]], "relaxed_in": "r²SCAN", "starting_structure": "a calculated one from the Materials Project"}, "values": {"sites": {"K1": {"Vzz_1e21_V_per_m2": 0.81, "asymmetry": 0.89, "isotope": "39K", "quadrupole_coupling_size_MHz": 1.19, "highest_NQR_line_MHz": 0.667}, "K2": {"Vzz_1e21_V_per_m2": 0.81, "asymmetry": 0.65, "isotope": "39K", "quadrupole_coupling_size_MHz": 1.19, "highest_NQR_line_MHz": 0.633}, "Na": {"Vzz_1e21_V_per_m2": -0.77, "asymmetry": 0.17, "Vzz_axis": "towards a neighbouring O", "isotope": "23Na", "quadrupole_coupling_size_MHz": 1.94, "highest_NQR_line_MHz": 0.976}, "V1": {"Vzz_1e21_V_per_m2": 3.43, "asymmetry": 0.35, "isotope": "51V", "quadrupole_coupling_size_MHz": 4.32, "highest_NQR_line_MHz": 0.913}, "V2": {"Vzz_1e21_V_per_m2": -5.05, "asymmetry": 0.26, "isotope": "51V", "quadrupole_coupling_size_MHz": 6.35, "highest_NQR_line_MHz": 1.35}, "V3": {"Vzz_1e21_V_per_m2": -2.0, "asymmetry": 0.76, "isotope": "51V", "quadrupole_coupling_size_MHz": 2.52, "highest_NQR_line_MHz": 0.506}, "V4": {"Vzz_1e21_V_per_m2": 3.0, "asymmetry": 0.2, "isotope": "51V", "quadrupole_coupling_size_MHz": 3.77, "highest_NQR_line_MHz": 0.806}, "V5": {"Vzz_1e21_V_per_m2": -2.22, "asymmetry": 0.82, "isotope": "51V", "quadrupole_coupling_size_MHz": 2.79, "highest_NQR_line_MHz": 0.555}, "O1": {"Vzz_1e21_V_per_m2": -1.93, "asymmetry": 0.62, "isotope": "17O", "quadrupole_coupling_size_MHz": 1.2, "highest_NQR_line_MHz": 0.337}, "O2": {"Vzz_1e21_V_per_m2": -13.6, "asymmetry": 0.88, "isotope": "17O", "quadrupole_coupling_size_MHz": 8.44, "highest_NQR_line_MHz": 2.28}, "O3": {"Vzz_1e21_V_per_m2": -14.0, "asymmetry": 0.83, "isotope": "17O", "quadrupole_coupling_size_MHz": 8.66, "highest_NQR_line_MHz": 2.36}, "O4": {"Vzz_1e21_V_per_m2": -14.5, "asymmetry": 0.79, "isotope": "17O", "quadrupole_coupling_size_MHz": 8.98, "highest_NQR_line_MHz": 2.46}, "O5": {"Vzz_1e21_V_per_m2": -1.53, "asymmetry": 0.95, "isotope": "17O", "quadrupole_coupling_size_MHz": 0.944, "highest_NQR_line_MHz": 0.252}, "O6": {"Vzz_1e21_V_per_m2": -1.92, "asymmetry": 0.96, "isotope": "17O", "quadrupole_coupling_size_MHz": 1.19, "highest_NQR_line_MHz": 0.316}, "O7": {"Vzz_1e21_V_per_m2": -14.0, "asymmetry": 0.8, "isotope": "17O", "quadrupole_coupling_size_MHz": 8.66, "highest_NQR_line_MHz": 2.37}, "O8": {"Vzz_1e21_V_per_m2": 2.23, "asymmetry": 0.57, "isotope": "17O", "quadrupole_coupling_size_MHz": 1.38, "highest_NQR_line_MHz": 0.392}, "O9": {"Vzz_1e21_V_per_m2": 0.95, "asymmetry": 0.7, "isotope": "17O", "quadrupole_coupling_size_MHz": 0.588, "highest_NQR_line_MHz": 0.164}, "O10": {"Vzz_1e21_V_per_m2": -2.05, "asymmetry": 0.87, "isotope": "17O", "quadrupole_coupling_size_MHz": 1.27, "highest_NQR_line_MHz": 0.343}, "O11": {"Vzz_1e21_V_per_m2": -2.33, "asymmetry": 0.34, "isotope": "17O", "quadrupole_coupling_size_MHz": 1.44, "highest_NQR_line_MHz": 0.423}, "O12": {"Vzz_1e21_V_per_m2": -14.4, "asymmetry": 0.83, "isotope": "17O", "quadrupole_coupling_size_MHz": 8.91, "highest_NQR_line_MHz": 2.43}, "O13": {"Vzz_1e21_V_per_m2": -2.22, "asymmetry": 0.22, "isotope": "17O", "quadrupole_coupling_size_MHz": 1.37, "highest_NQR_line_MHz": 0.408}, "O14": {"Vzz_1e21_V_per_m2": -1.69, "asymmetry": 0.75, "isotope": "17O", "quadrupole_coupling_size_MHz": 1.05, "highest_NQR_line_MHz": 0.289}, "O15": {"Vzz_1e21_V_per_m2": -2.63, "asymmetry": 0.34, "isotope": "17O", "quadrupole_coupling_size_MHz": 1.63, "highest_NQR_line_MHz": 0.479}, "O16": {"Vzz_1e21_V_per_m2": -1.61, "asymmetry": 0.6, "isotope": "17O", "quadrupole_coupling_size_MHz": 0.995, "highest_NQR_line_MHz": 0.281}, "O17": {"Vzz_1e21_V_per_m2": 1.89, "asymmetry": 0.54, "isotope": "17O", "quadrupole_coupling_size_MHz": 1.17, "highest_NQR_line_MHz": 0.335}, "O18": {"Vzz_1e21_V_per_m2": 2.21, "asymmetry": 0.86, "isotope": "17O", "quadrupole_coupling_size_MHz": 1.37, "highest_NQR_line_MHz": 0.369}, "O19": {"Vzz_1e21_V_per_m2": -2.06, "asymmetry": 0.44, "isotope": "17O", "quadrupole_coupling_size_MHz": 1.28, "highest_NQR_line_MHz": 0.37}, "H1": {"Vzz_1e21_V_per_m2": 3.75, "asymmetry": 0.11, "isotope": "2H", "quadrupole_coupling_size_MHz": 0.259, "highest_NQR_line_MHz": 0.201}, "H2": {"Vzz_1e21_V_per_m2": 4.15, "asymmetry": 0.12, "isotope": "2H", "quadrupole_coupling_size_MHz": 0.287, "highest_NQR_line_MHz": 0.223}, "H3": {"Vzz_1e21_V_per_m2": 3.77, "asymmetry": 0.12, "isotope": "2H", "quadrupole_coupling_size_MHz": 0.261, "highest_NQR_line_MHz": 0.203}, "H4": {"Vzz_1e21_V_per_m2": 3.75, "asymmetry": 0.13, "isotope": "2H", "quadrupole_coupling_size_MHz": 0.259, "highest_NQR_line_MHz": 0.203}, "H5": {"Vzz_1e21_V_per_m2": 3.61, "asymmetry": 0.12, "isotope": "2H", "quadrupole_coupling_size_MHz": 0.249, "highest_NQR_line_MHz": 0.194}, "H6": {"Vzz_1e21_V_per_m2": 3.57, "asymmetry": 0.14, "isotope": "2H", "quadrupole_coupling_size_MHz": 0.247, "highest_NQR_line_MHz": 0.194}, "H7": {"Vzz_1e21_V_per_m2": 3.49, "asymmetry": 0.13, "isotope": "2H", "quadrupole_coupling_size_MHz": 0.241, "highest_NQR_line_MHz": 0.188}, "H8": {"Vzz_1e21_V_per_m2": 3.85, "asymmetry": 0.11, "isotope": "2H", "quadrupole_coupling_size_MHz": 0.266, "highest_NQR_line_MHz": 0.207}, "H9": {"Vzz_1e21_V_per_m2": 3.63, "asymmetry": 0.13, "isotope": "2H", "quadrupole_coupling_size_MHz": 0.251, "highest_NQR_line_MHz": 0.196}, "H10": {"Vzz_1e21_V_per_m2": 4.16, "asymmetry": 0.11, "isotope": "2H", "quadrupole_coupling_size_MHz": 0.287, "highest_NQR_line_MHz": 0.223}}}, "ground_state": {"method": "r²SCAN", "program": "dft", "energy_above_hull_meV_per_atom": 8, "magnetic_order": "none"}, "notes_on_the_results": {"notes": ["Where the asymmetry is near 1, Vzz's sign and axis say little.", "The remaining notes are on the crystal's structure and ground state.", "The crystal's relaxation moved far from the starting structure."]}, "run_times": {"this_property": ["r²SCAN single point with electric field gradients (74 atoms, 60 k-points): 72 s on 16 vCPUs (AMD EPYC)."]}}